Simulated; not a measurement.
{"series": "the Si 2p line of Si that is bonded to two Si, one H and one O at an interface, from that of the Si there, by the stack", "what_changes": "the stack, and the atom's own place and strain", "about": "These values are gathered from the members' own records, and the series may have further members that aren't given here. A pair of members is compared in the methods that have both. The methods disagree on it if two put it in opposite orders, each by more than any stated margin, and it's otherwise too close to tell if one is within that margin. Signs are counted likewise. A percentage is null where the mean size is within the margin. Agreement between methods doesn't show that they're right.", "quantities": [{"quantity": "its shift, in eV", "methods_and_checks": ["XPS binding energies by ΔSCF in VASP 6.6.1, with plane waves to 420 eV and PAW potentials, in the screened hybrid HSE06, the meta-GGA r²SCAN and the GGA PBEsol, each self-consistent. A binding energy is the total energy with one core electron taken from one atom, less the ground state's, with the atoms held. The valence electrons relax about the hole. The hole is spherical and has no spin, and the other core electrons are frozen, so there are no multiplets, spin–orbit splittings, satellites or widths. The structures were relaxed beforehand in our DFT code's HSE06. The runs have the one k-point (¼, ¼, ¼). The electron leaves the cell, and the hole's periodic images are removed by this study's own solution of Komsa and Pasquarello's model, with the layers' calculated optical permittivities. That leaves a lone hole at its nearest interface, with the thick layer on each side going on for ever, and with any layer of under 8.5 Å between them as it is. No layer has free carriers. Each binding energy is calculated as a difference from the same line in a gas, and put on an absolute scale by the measured Si 2p at 107.3 eV in SiH₄ (as given in Ozaki, arXiv:1607.05544, 2016). A shift uses no measured value. The valence edge of Si is its bulk's, at the layer's middle in the clean stack, in each functional's own bands, and a crystal's includes spin–orbit coupling. Its distance from this cell's last filled level is our DFT code's, with r²SCAN's for PBEsol. A measurement from the Fermi level is higher by that level's height over the edge. Against measurements, this study's HSE06 values (r²SCAN's at metals) were off on average by 0.32 eV (28.4%) in 55 shifts of atoms at interfaces or defects (with the right sign in 50 of the 51 of 0.3 eV or more), 0.33 eV (12.1%) in 16 shifts between layers (with the right sign in 16 of the 16 of 0.3 eV or more) and 0.42 eV (42% of a typical shift of 1 eV) in 38 lines counted from another element's or from a metal's Fermi level. Our marks are 25% with nine right signs in ten for each of the first two groups, and 0.5 eV for the third. By those, the first misses. Without GeO₂'s values, whose miss led us to change Ge's PAW file, the first group was 0.29 eV (26.6%) off, and the first misses. 49 more measured values have no calculated one. A measured peak's assignment to a bonding is itself often inferred, and some were measured on another shell, as Ga's and Ge's 3d. Of the shifts in the first two groups, Si's 36 were 0.20 eV (10.8%) off. As a test of the frozen core, HSE06's shifts between gas molecules were set against all-electron ΔSCF in PySCF: Si 2p was, on average over 5 shifts, 0.26 eV (12%) too large. Each value is one atom's, in one small model, and atoms of one bonding differ by a few tenths of an eV in a glass. The core is frozen but for the hole."], "members": [{"member": "Si1 in a stack of SiO₂ on Si(001) (model 3), 0.7 Å into the Si from interface 2", "note": "The disorder of so small a cell leaves a built-in field of about 0.5 V/nm in the film, in HSE06, which shifts its levels with depth.", "HSE06": 0.94, "r²SCAN": 0.99, "PBEsol": 0.83}, {"member": "Si1 in a stack of SiO₂ on squeezed Si(001), 0.7 Å into the Si from interface 2", "note": "The disorder of so small a cell leaves a built-in field of about 0.5 V/nm in the film, in HSE06, which shifts its levels with depth.", "HSE06": 0.98, "r²SCAN": 1.03, "PBEsol": 0.86}, {"member": "Si1 in a stack of SiO₂ on stretched Si(001), 0.7 Å into the Si from interface 2", "note": "The disorder of so small a cell leaves a built-in field of about 0.5 V/nm in the film, in HSE06, which shifts its levels with depth.", "HSE06": 0.91, "r²SCAN": 0.96, "PBEsol": 0.8}, {"member": "Si103 in a stack of Al₂O₃ on Si(001), 0.7 Å into the Si from interface 1", "note": "The disorder of so small a cell leaves a built-in field of about 0.7 V/nm in the film, in HSE06, which shifts its levels with depth.", "HSE06": 0.84, "r²SCAN": 0.89, "PBEsol": 0.74}, {"member": "Si128 in a stack of SiO₂ on Si(001), 1.2 Å into the Si from interface 1", "HSE06": 0.97, "r²SCAN": 1.02, "PBEsol": 0.87}, {"member": "Si2 in a stack of HfSiO₄ on Si(001), 0.7 Å into the Si from interface 2", "HSE06": 0.83, "r²SCAN": 0.88, "PBEsol": 0.73}, {"member": "Si4 in a stack of HfO₂ on Si(001), 0.6 Å into the Si from interface 2", "HSE06": 0.86, "r²SCAN": 0.91, "PBEsol": 0.76}, {"member": "Si4 in a stack of HfO₂/SiO₂ on Si(001) (model 2), 0.5 Å into the Si from interface 4", "note": "The disorder of so small a cell leaves a built-in field of about 0.6 V/nm in the film, in HSE06, which shifts its levels with depth.", "HSE06": 0.93, "r²SCAN": 1.0, "PBEsol": 0.85}, {"member": "Si8 in a stack of Al₂O₃/SiO₂ on Si(001), 0.5 Å into the Si from interface 4", "HSE06": 0.93, "r²SCAN": 0.98, "PBEsol": 0.84}, {"member": "Si90 in a stack of Al-doped HfO₂/SiO₂ on Si(001), 0.6 Å into the Si from interface 1", "HSE06": 0.88, "r²SCAN": 0.94, "PBEsol": 0.8}, {"member": "Si90 in a stack of HfO₂/nitrided SiO₂ on Si(001), 0.4 Å into the Si from interface 1", "HSE06": 1.06, "r²SCAN": 1.11, "PBEsol": 0.96}, {"member": "Si91 in a stack of HfO₂/SiO₂ on Si(001), 0.6 Å into the Si from interface 1", "HSE06": 0.95, "r²SCAN": 1.0, "PBEsol": 0.85}, {"member": "Si91 in a stack of Hf₀.₅Zr₀.₅O₂/SiO₂ on Si(001), 0.6 Å into the Si from interface 1", "HSE06": 0.94, "r²SCAN": 1.0, "PBEsol": 0.85}, {"member": "Si91 in a stack of ZrO₂/SiO₂ on Si(001), 0.6 Å into the Si from interface 1", "HSE06": 0.94, "r²SCAN": 1.0, "PBEsol": 0.85}, {"member": "Si95 in a stack of La-doped HfO₂/SiO₂ on Si(001), 0.5 Å into the Si from interface 1", "HSE06": 1.11, "r²SCAN": 1.16, "PBEsol": 1.0}], "agreement": {"margin": 0.1, "all methods": {"on_each_member's_sign": {"agree": 15, "disagree": 0}, "on_each_pair's_order": {"agree": 33, "disagree": 0, "too_close_to_tell": 72}}, "r²SCAN against HSE06": {"on_each_member's_sign": {"agree": 15, "disagree": 0}, "on_each_pair's_order": {"agree": 35, "disagree": 0, "too_close_to_tell": 70}, "mean_difference": 0.0533, "mean_absolute_difference_as_percent_of_the_mean_size": 5.7, "mean_absolute_difference_in_changes_between_members_as_percent_of_their_mean_size": null}, "PBEsol against HSE06": {"on_each_member's_sign": {"agree": 15, "disagree": 0}, "on_each_pair's_order": {"agree": 33, "disagree": 0, "too_close_to_tell": 72}, "mean_difference": -0.0987, "mean_absolute_difference_as_percent_of_the_mean_size": 10.5, "mean_absolute_difference_in_changes_between_members_as_percent_of_their_mean_size": null}}}]}